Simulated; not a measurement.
{"formula": "Ag4Al5", "space_group": "C2/m", "property": "plasma frequency and Fermi velocity", "method": {"name": "r²SCAN", "program": "The DFT code and BoltzTraP2 26.3.1", "known_error": "In our tests on 28 metals, its plasma frequencies missed the measured ones by 13% in the median and were mostly too high, most of all in the magnets Fe and FeSn, at 1.7 and 2.6 times the measured."}, "notes": ["BoltzTraP2 interpolated the bands from 9362 irreducible k-points. The sums over the Fermi surface are at 300 K, without spin–orbit coupling. The plasma frequency is Drude's, unscreened. All electrons are taken to have one mean free path λ, which isn't calculated. Correlations that make electrons heavier are left out."], "caution": "The crystal's structure or ground state is in some doubt; see the notes after the results.", "structure": {"cell": {"a": 9.371, "b": 2.95, "c": 11.446, "beta": 110.52}, "sites": [["Ag", "4i", 0.1074, 0, 0.438], ["Ag", "4i", 0.2204, 0, 0.8827], ["Al", "2a", 0, 0, 0], ["Al", "4i", 0.3327, 0, 0.3383], ["Al", "4i", 0.4453, 0, 0.7793]], "relaxed_in": "r²SCAN", "starting_structure": "a calculated one from the Alexandria database"}, "values": {"plasma_frequency_eV": 6.73, "rms_fermi_velocity_1e5_m_per_s": 9.29, "resistivity_times_mean_free_path_1e-16_ohm_m2": 10.7, "lowest_plasma_frequency_eV": 6.09, "highest_plasma_frequency_eV": 7.29, "resistivity_times_mean_free_path_along_best_axis_1e-16_ohm_m2": 9.32, "resistivity_times_mean_free_path_along_worst_axis_1e-16_ohm_m2": 12.5}, "ground_state": {"method": "r²SCAN", "program": "dft", "energy_above_hull_meV_per_atom": 53, "magnetic_order": "none"}, "notes_on_the_results": {"notes": ["The plasma frequency is 7.29 eV along b, 6.75 at 21° from the normal to the bc plane and 6.09 at 10° from [10−1], with a root mean square of 6.73. On their own k-mesh, these sums have 0.33 states per eV and atom at the Fermi level.", "The resistivity times λ is 9.32 × 10⁻¹⁶ Ω m² along b, 10.9 at 20° from [101] and 12.5 at 7° from [10−1], with a harmonic mean of 10.7.", "The remaining notes are on the crystal's structure and ground state.", "Another structure of this formula, one from Alexandria in space group P-1, lies 15 meV per atom below the crystal."]}, "run_times": {"this_property": ["r²SCAN single point with band energies, 18 runs (9 atoms, 400 k-points): from 9 s (bands at 320 k-points) to 34 s (bands at 1,170 k-points) on 16 vCPUs, summing to 5.5 min.", "BoltzTraP2, band interpolation and Boltzmann transport, 4 runs (9 atoms, 6 bands): from 10 s (434 irreducible k-points) to 50 s (2,998 irreducible k-points) on 4 vCPUs (AMD EPYC), summing to 85 s.", "BoltzTraP2, band interpolation and Boltzmann transport (9 atoms, 6 bands, 9,362 irreducible k-points): 3.3 min on 32 vCPUs (AMD EPYC).", "Together these used 3.3 vCPU-hours."]}}